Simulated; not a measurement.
{"material": "amorphous Hf₇₇Ti₁₃Si₁₀ oxide", "nominal_atomic_percent": {"Hf": 25.67, "O": 66.67, "Si": 3.33, "Ti": 4.33}, "how_its_cells_were_made": "The learned potential PET-MAD-S 1.6 cooled 6 melts of about 100 atoms (starting temperature 4200 to 4500 K) at 93 to 98 K/ps, with its pressure corrected to DFT's, to 45% of their starting temperature, and then to 300 K in a few ps. VASP, in r²SCAN+rVV10 without spin, then relaxed each glass's atoms and volume at 0 K. Springs kept the hot anions from pairing. So fast a quench leaves more disorder than a real glass has, and the composition may really crystallise or unmix.", "cell": "Number 4 of 6. One cell's values scatter about the glass's.", "atoms_in_the_cell": {"Hf": 26, "O": 66, "Si": 3, "Ti": 4}, "structure": {"method": "A learned potential's quench, last relaxed in r²SCAN+rVV10 by our DFT code.", "cubic_cell_side_angstrom": 10.528, "positions_angstrom": {"Hf": [[3.1, 0.06, 5.13], [6.88, 2.45, 3.82], [5.77, 9.77, 3.13], [2.57, 1.06, 1.89], [1.85, 4.16, 0.98], [3.79, 7.33, 4.77], [0.55, 1.36, 7.55], [0.33, 9.38, 3.49], [6.15, 5.56, 7.09], [9.28, 6.28, 7.09], [3.21, 3.61, 4.83], [4.97, 9.77, 10.03], [9.32, 3.58, 9.17], [9.12, 4.16, 1.75], [1.68, 8.83, 10.48], [1.1, 8.41, 6.68], [7.13, 6.3, 4.06], [3.86, 2.84, 9.25], [6.77, 2.03, 0.39], [4.88, 4.14, 2.05], [8.66, 0.12, 5.53], [1.58, 4.54, 7.8], [0.75, 5.66, 4.24], [8.6, 9.35, 8.81], [9.91, 0.66, 0.6], [4.7, 7.14, 1.33]], "O": [[1.92, 7.94, 8.61], [6.91, 8.2, 3.67], [9.54, 0.47, 3.53], [8.63, 7.53, 10.46], [2.03, 8.71, 4.68], [1.74, 10.39, 6.8], [2.69, 2.36, 0.27], [5.07, 3.25, 3.93], [2.25, 2.49, 8.05], [0.77, 6.4, 6.29], [6.28, 1.07, 2.06], [0.03, 9.74, 9.77], [7.51, 6.5, 8.45], [3.09, 7.63, 6.64], [3.02, 3.19, 2.57], [5.57, 5.86, 2.77], [5.54, 3.53, 7.62], [3.95, 0.33, 3.22], [1.16, 3.5, 4.6], [5.14, 1.22, 9.79], [0.05, 7.35, 3.41], [7.24, 4.23, 4.91], [9.02, 3.02, 3.61], [0.85, 7.34, 0.88], [8.18, 4.38, 7.34], [9.53, 5.18, 5.22], [7.52, 2.35, 8.85], [7.58, 6.67, 6.02], [7.52, 9.34, 6.6], [1.55, 0.68, 3.89], [9.41, 9.08, 1.93], [4.21, 9.26, 8.13], [9.83, 8.09, 7.74], [4.17, 8.19, 2.99], [6.15, 6.47, 0.21], [4.75, 6.54, 8.13], [6.95, 3.54, 2.05], [10.08, 9.22, 5.37], [8.48, 6.0, 2.42], [2.74, 5.74, 4.12], [10.06, 1.72, 5.64], [0.44, 4.84, 2.44], [2.63, 4.58, 9.5], [5.29, 6.17, 5.35], [10.32, 5.37, 8.56], [3.04, 4.61, 6.52], [1.09, 10.14, 1.61], [0.02, 4.14, 0.18], [5.25, 3.51, 0.17], [3.4, 1.87, 5.67], [7.58, 2.12, 6.15], [5.71, 9.04, 1.18], [4.79, 9.37, 5.37], [3.15, 10.28, 0.37], [8.13, 0.13, 10.41], [3.45, 5.47, 1.31], [8.75, 2.42, 0.69], [9.31, 0.27, 7.57], [10.43, 1.78, 9.45], [10.44, 3.31, 7.33], [0.6, 2.12, 1.92], [5.72, 0.94, 7.27], [8.14, 4.84, 10.41], [6.94, 0.45, 4.4], [3.74, 7.9, 10.14], [6.55, 9.26, 8.83]], "Si": [[6.62, 2.29, 7.49], [3.59, 7.7, 8.28], [7.58, 6.34, 10.06]], "Ti": [[0.16, 2.02, 3.78], [5.83, 9.69, 7.03], [8.93, 3.55, 5.78], [9.67, 7.39, 1.6]]}}, "density": {"method": "The volume that VASP's r²SCAN+rVV10 gave after the learned potential's quench.", "known_error": "It was 4% from the measured density (root mean square) in 45 oxide glasses and dense films.", "g_per_cm3": 8.5}, "thermal_conductivity": {"method": "Calculated by the harmonic theory of Allen and Feldman, in r²SCAN+rVV10 without spin, by our plane-wave PAW DFT code. That relaxed the cell's atoms again at its volume, to 0.003 eV/Å, and found its force constants by perturbation theory, at 500 eV and Γ. They were interpolated to 4×4×4 wavevectors, with the long-ranged forces of the Born charges. A mode's diffusivity sums its couplings to the others by the heat flux, and we gave that sum's delta function a Gaussian's standard deviation of 1.2 meV, which is four spacings of the lower half of the modes. The modes have Bose–Einstein statistics, and the structure is frozen at every temperature. Anharmonicity, the long free paths of sound waves, any electrons' heat and a film's interfaces are left out.", "known_error": "It usually reads low, and it failed its check on films. For about 55 bulk oxide glasses at room temperature, it gave a median 0.8 of the measured value, and 0.65 to 1.1 for eight in ten. About a quarter of those were measured as diffusivities, which we multiplied by our own heat capacities. For 19 oxide and nitride films the median was 0.8 too, but that range was 0.5 to 1.6, and it predicted the changes between one laboratory's films no better than assuming none. In–Zn and In–Ga–Zn oxides read 0.45 to 0.75, and no oxide of Hf or Zr could be checked. Other temperatures are nearly unchecked, and the cold values can be much lower still, as Si₃N₄'s was at 100 K.", "at_300_k_w_per_m_k": 0.783, "along_x_y_and_z_at_300_k_w_per_m_k": [0.784, 0.77, 0.796], "by_temperature_w_per_m_k": {"100 K": 0.361, "150 K": 0.511, "200 K": 0.63, "250 K": 0.719, "300 K": 0.783, "400 K": 0.865, "500 K": 0.912, "600 K": 0.94}}, "dielectric_response": {"method": "Perturbation theory in r²SCAN+rVV10 by our DFT code, on a shifted 2×2×2 mesh, with the ions' part from the harmonic modes at Γ. One soft mode can dominate that part in a cell.", "known_error": "These weren't themselves checked against measurements. In 356 oxide cells both constants were a median 2% above those of a method in VASP, whose static constant erred by about 25% against measured oxides. That one was 1.6 to 1.8 times too high for five of nine films with much La or Zr, and only 0.4 to 0.6 of the four highest measured constants, those of Nb₂O₅, SrTa₂O₆, LaLuO₃ and a bismuth borate.", "electronic_dielectric_constant": 4.43, "static_dielectric_constant": 19.3, "mean_born_charges_e": {"Hf": 5.03, "O": -2.45, "Si": 3.95, "Ti": 4.73}}, "run_times": ["r²SCAN+rVV10 relaxation, perturbation theory with a field and Allen–Feldman sums in our DFT code (99 atoms): 738 s on 16 vCPUs (AMD EPYC)."]}